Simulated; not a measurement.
{"subject": "Segregation of Ag in place of Sc to the Σ5 (210)[001] symmetric tilt boundary of Al3Sc (L12)", "series": ["Guests in place of Sc at the Σ5 (210)[001] symmetric tilt boundary of Al3Sc (L12), in which the guest changes", "Ag in place of Sc at the grain boundaries of Al3Sc (L12), in which the boundary changes"], "method": "Plane-wave PAW r²SCAN, at a cutoff of 420 eV, with no spin–orbit coupling, zero-point energy or entropy. The periodic cell has 168 sites and one guest for every 1.12 nm² of the boundary, 9.1 Å from its images. Its size is fixed, and its second boundary, whose atoms are held, is 13.2 Å away. The learned potential PET-MAD proposed forms at the boundary from 23 starts. r²SCAN relaxed 2 of those forms, mostly the likeliest to be lowest. The perfect crystal, in a cell of 108 sites, was searched likewise. Throughout, the perfect crystal included, the guest replaces one Sc atom. It may prefer another sort of site, which isn't compared here. A guest beside a vacancy wasn't tried, and a large one may lie lower there. Relaxations ran to 0.015 eV/Å, looser than the program's default, on 3 k-points with a Gaussian smearing of 0.25 eV. Each energy is a single point on 18 k-points, at a smearing of 0.15 eV, with a search for lower electronic states, extrapolated to no smearing. In those the program solves a few k-points and interpolates to the rest, which isn't its default, and the search's trials take a coarser mesh. The other cells' meshes are about as dense. The other methods are such single points on r²SCAN's lowest structures, scaled to their own volume of Al3Sc: PBEsol (330 eV, lengths × 0.9961) and RPBE (330 eV, lengths × 1.0128). Neighbours are an element's atoms up to 1.25 times as far as its nearest. A Bader charge is left out where the program warned that the basins are ill-defined. A segregation energy is a form's energy less that of the guest's lowest form in the perfect crystal, so a negative one means that the boundary binds it. Whether the guest would dissolve or precipitate isn't tested.", "known_errors": "In our tests on 6 cases in conducting compounds, twice the area moved the lowest segregation energy by 0.03 eV on average (3% of the mean size, and at most 0.05 eV), and the change in the work of separation by 0.02 eV on average (2% of the mean size, and at most 0.03 eV). Harder searches on other potentials found a form over 0.05 eV lower, in the bulk or at the boundary, in 1 of 20 random cases, and on the faces in 1 of 20. The wider cells were of NiAl, RuAl and TiN, the searches were in those, ZrN and TaN, and neither had a silicide or an antisite.", "lab_check": "Too few measurements could be compared to pass or fail our segregation energies in conducting compounds. Against the only one, a loosely measured free energy in NiAl, r²SCAN bound the guest too strongly, by 438% of the measured size.", "clean_boundary": {"method": "r²SCAN", "crystal": "L12", "sigma": 5, "disorientation_deg": 36.87, "energy_J_m2": 0.9, "excess_volume_A": 0.41, "work_of_separation_J_m2": 2.28, "roomiest_hole_radius_A": 2.34, "roomiest_hole_radius_in_the_bulk_A": 2.04, "repeat_in_coincidence_cells": 1, "found_by": "A search of 1,721 trials on interatomic potentials, ranked by the learned PET-MAD, varied the grains' slide, the boundary's number of atoms and its repeat, at the crystal's composition. r²SCAN relaxed the lowest candidates, and this is the lowest of those that ended soundly, or the simplest that ties with it. Another form lies within 3% of its energy."}, "in_the_perfect_crystal": [{"form": "in place of Sc", "r²SCAN": {"site_without_the_guest": {"neighbours": "12 Al at a mean 2.89 Å", "Voronoi_volume_A3": 17.1}, "guest_to_neighbours_A": {"Al": [2.86, 2.86, 2.87, 2.87, 2.87, 2.87, 2.87, 2.88, 2.88, 2.88, 2.88, 2.88]}, "guest_Voronoi_volume_A3": 16.8, "largest_move_of_the_host_A": 0.02, "guest_Bader_charge_e": -0.71}}], "at_the_boundary": [{"form": "off its site, 1.3 Å from the plane, with one Sc site (the tightest) left empty 1.8 Å away", "such_places_per_nm2": 5.36, "r²SCAN": {"site_without_the_guest": {"neighbours": "11 Al at a mean 2.89 Å", "Voronoi_volume_A3": 18.4}, "guest_off_that_site_A": 1.81, "guest_to_neighbours_A": {"Al": [2.6, 2.6, 2.64, 2.64, 2.69, 2.69, 3.19], "Sc": [2.92, 2.93]}, "guest_Voronoi_volume_A3": 17.9, "largest_move_of_the_host_A": 0.14, "segregation_energy_eV": -1.06}}, {"form": "off its site, 0.5 Å from the plane, with one Sc site (the roomiest) left empty 1.6 Å away", "such_places_per_nm2": 5.36, "r²SCAN": {"site_without_the_guest": {"neighbours": "13 Al at a mean 3.08 Å and 7 Sc at a mean 4.34 Å", "Voronoi_volume_A3": 20.7}, "guest_off_that_site_A": 1.56, "guest_to_neighbours_A": {"Al": [2.58, 2.64, 2.64, 2.65, 2.65, 2.97, 2.97], "Sc": [3.1, 3.39]}, "guest_Voronoi_volume_A3": 19.5, "largest_move_of_the_host_A": 0.33, "segregation_energy_eV": -0.71}}], "lowest_form": {"segregation_energy_eV": {"r²SCAN": -1.06, "PBEsol": -0.97, "RPBE": -0.9}, "agreement": "The methods agree on the sign. In r²SCAN, PBEsol and RPBE the boundary binds the guest. They span 0.16 eV, or 15% of the largest."}, "cohesion": {"method": "The cell is parted at the weakest cut that was found for the clean boundary (others may be as weak) by 13 Å of vacuum, with a dipole correction, and relaxed. The change in the work of separation is the guest's energy on the faces less that in its lowest form at the boundary (Rice and Wang's measure), so a positive one strengthens it and a negative one embrittles it. This is ideal brittle parting, with no plasticity, and it matters only as far as the guest gathers there. r²SCAN relaxed 4 of the potential's forms on the faces.", "lab_check": "Too few measurements could be compared to pass or fail our changes to cohesion in conducting compounds. r²SCAN had the right sign for 0 of 2 guests that mechanical tests find to strengthen NiAl's boundaries, or for 2 of 2 with the guest left where the cut finds it. No other compound was checked.", "with_the_guest_in_its_lowest_form_on_or_just_under_either_face": {"form": "in place of Sc, 1.0 Å beneath the outermost plane of a face that ends in Al, though open to the vacuum", "r²SCAN": {"site_without_the_guest": {"neighbours": "8 Al at a mean 2.91 Å"}, "guest_to_neighbours_A": {"Al": [2.76, 2.77, 2.78, 2.79, 2.84, 2.84, 2.85, 2.85]}, "largest_move_of_the_host_A": 0.12, "guest_Bader_charge_e": -0.88, "change_in_work_function_eV": 0.14, "segregation_energy_eV": -1.32}, "change_in_work_of_separation_eV_per_guest": {"r²SCAN": -0.26, "PBEsol": -0.3, "RPBE": -0.3}, "at_this_coverage": {"r²SCAN": {"J_m2": -0.04, "percent_of_the_clean_work": -1.6}}, "agreement": "The methods agree on the sign. In r²SCAN, PBEsol and RPBE it lowers the work of separation of the boundary. They span 0.04 eV, or 13% of the largest."}, "with_the_guest_left_where_that_cut_finds_it": {"form": "0.8 Å beneath the outermost plane of a face that ends in Al, though open to the vacuum, with one Sc site left empty 2.0 Å away", "r²SCAN": {"site_without_the_guest": {"neighbours": "11 Al at a mean 2.88 Å", "Voronoi_volume_A3": 18.4}, "guest_off_that_site_A": 1.97, "guest_to_neighbours_A": {"Al": [2.58, 2.58, 2.6, 2.6], "Sc": [3.13]}, "largest_move_of_the_host_A": 0.11, "guest_Bader_charge_e": -1.24, "change_in_work_function_eV": 0.06, "segregation_energy_eV": -1.09}, "change_in_work_of_separation_eV_per_guest": {"r²SCAN": -0.03, "PBEsol": 0.04, "RPBE": -0.15}, "at_this_coverage": {"r²SCAN": {"J_m2": 0.0, "percent_of_the_clean_work": -0.2}}, "agreement": "In RPBE it lowers the work of this parting, which isn't the easiest. In r²SCAN and PBEsol the value is within 0.05 eV of zero. They span 0.19 eV, or 127% of the largest."}}, "structure": {"about": "The lowest form at the boundary, relaxed in r²SCAN, in Å, from the guest outwards. The boundary is normal to z.", "cell": [[12.26, 0.0, 0.0], [0.0, 9.138, 0.0], [0.0, 0.0, 26.415]], "atoms": "Ag 0.00 0.00 0.00; Al 2.09 -1.21 -0.97; Al -2.09 -1.21 -0.96; Al -2.05 1.66 -0.04; Al 2.05 1.66 -0.04; Al 2.17 -0.38 1.54; Al -2.17 -0.37 1.55; Sc 0.00 1.91 2.21; Sc 0.00 -2.90 0.40; Al 0.00 -1.97 -2.51; Al 0.00 -1.11 3.19; Al 0.00 3.35 -0.70; Al -2.01 -0.19 -3.47; Al 2.01 -0.19 -3.47; Al -2.01 2.48 -2.58; Al 2.01 2.48 -2.58; Al -2.06 -2.87 2.54; Al 2.06 -2.87 2.54; Sc 4.13 0.69 -1.69; Sc -4.13 0.69 -1.68; Al 0.00 1.58 -4.33; Al -2.03 -3.88 -1.57; Al 2.03 -3.88 -1.57; Al -2.04 0.72 4.15; Al 2.05 0.72 4.15; Al 2.02 4.12 1.08; Al -2.02 4.12 1.08; Sc 4.08 -2.83 0.41; Sc -4.08 -2.83 0.41; Sc -4.09 1.88 2.16; Sc 4.09 1.87 2.16; Al -4.10 -2.08 -2.54; Al 4.10 -2.08 -2.54; Al -2.05 3.40 3.57; Al 2.06 3.40 3.57; Al -4.11 -1.11 3.25; Al 4.11 -1.11 3.25; Al 4.09 3.44 -0.65; Al -4.09 3.44 -0.65; Sc 0.00 -1.14 -5.31; Sc 0.00 4.35 -3.45; Al -2.04 -2.95 -4.35; Al 2.04 -2.95 -4.35; Al 0.00 2.52 5.14; Sc 0.00 -3.85 4.26; Al -2.04 -2.03 5.17; Al 2.04 -2.03 5.17; Sc 0.00 -0.22 6.04; Al -4.08 1.61 -4.40; Al 4.08 1.61 -4.40; Al -6.13 -0.37 1.51; Al 6.13 -1.24 -0.95; Al -6.13 1.72 0.03; Al -2.03 0.69 -6.24; Al 2.03 0.69 -6.24; Al -2.03 3.43 -5.29; Al 2.03 3.43 -5.29; Sc -4.09 -1.13 -5.31; Sc 4.09 -1.13 -5.31; Sc -4.07 4.34 -3.45; Sc 4.07 4.34 -3.45; Al -4.09 2.51 5.13; Al 4.09 2.51 5.14; Sc -4.09 -3.85 4.28; Sc 4.09 -3.85 4.28; Al -6.13 -0.22 -3.52; Al -6.13 2.53 -2.60; Al -6.13 -2.85 2.55; Sc -4.08 -0.22 6.05; Sc 4.09 -0.22 6.05; Al 0.00 -3.88 -6.19; Al -2.04 1.62 6.95; Al 2.04 1.62 6.95; Al 6.13 -3.90 -1.57; Al -6.13 0.72 4.16; Al 6.13 4.18 1.08; Sc 0.00 2.54 -7.16; Al 0.00 -2.94 7.01; Al -2.04 -2.06 -7.09; Al 2.05 -2.06 -7.09; Al -2.04 4.39 6.12; Al 2.04 4.39 6.12; Al -6.13 3.39 3.56; Al 0.00 -0.19 -8.07; Al -6.13 -2.97 -4.36; Al -2.04 -1.12 7.90; Al 2.04 -1.12 7.90; Al -6.13 -2.03 5.19; Al -4.08 -3.88 -6.20; Al 4.08 -3.88 -6.20; Sc -4.07 2.53 -7.15; Sc 4.08 2.53 -7.15; Al -4.08 -2.94 7.01; Al 4.08 -2.94 7.01; Sc 0.00 3.45 7.91; Al -6.13 0.70 -6.26; Al -6.13 3.44 -5.31; Al 0.00 0.71 8.80; Al -4.08 -0.19 -8.08; Al 4.09 -0.19 -8.08; Al 2.04 4.35 -8.02; Al -2.04 4.35 -8.02; Sc 0.00 -2.96 -8.93; Al -2.04 1.61 -9.04; Al -6.13 1.62 6.95; Al 2.05 1.61 -9.04; Sc -4.09 3.45 7.91; Sc 4.09 3.45 7.91; Al -6.13 -2.06 -7.09; Al -6.13 4.38 6.12; Al -4.08 0.71 8.80; Al 4.09 0.71 8.80; Al -2.04 -3.86 8.86; Al 2.04 -3.86 8.86; Al -2.04 -1.06 -9.65; Al 2.05 -1.06 -9.65; Sc 0.00 -2.02 9.77; Al -6.13 -1.12 7.91; Al -2.04 2.52 9.70; Al 2.04 2.52 9.70; Sc -4.09 -2.96 -8.93; Sc 4.09 -2.96 -8.93; Al 0.00 3.42 -9.97; Sc -4.09 -2.02 9.77; Sc 4.09 -2.02 9.77; Al 2.04 -0.21 10.63; Al -2.04 -0.21 10.63; Al 6.13 4.35 -8.02; Al -6.13 1.61 -9.04; Sc 0.00 0.49 -11.03; Al -4.08 3.42 -9.97; Al 4.09 3.42 -9.97; Al -6.13 -3.86 8.86; Al -6.13 -1.06 -9.65; Al -2.04 -3.97 -10.64; Al 2.05 -3.97 -10.64; Al 0.00 4.38 10.68; Sc 0.00 1.61 11.54; Al -6.13 2.52 9.70; Sc -4.08 0.49 -11.03; Sc 4.09 0.49 -11.03; Al -2.04 2.69 -11.69; Al 2.05 2.69 -11.69; Al 2.04 -2.95 11.65; Al -2.04 -2.95 11.65; Al -4.08 4.38 10.68; Al 4.09 4.38 10.68; Al 6.13 -0.21 10.63; Sc -4.08 1.61 11.54; Sc 4.09 1.61 11.54; Al -2.04 -1.88 -12.12; Al 2.05 -1.88 -12.12; Al 0.00 -1.15 12.58; Al -6.13 -3.97 -10.64; Al -2.04 3.51 12.26; Al 2.04 3.51 12.26; Al -4.08 -1.15 12.58; Al 4.09 -1.15 12.58; Al -2.04 0.60 -13.16; Al 2.05 0.60 -13.16; Sc 0.00 -4.07 -12.77; Al -6.13 2.69 -11.69; Al 6.13 -2.95 11.65; Al -6.13 -1.88 -12.12; Sc -4.08 -4.07 -12.77; Sc 4.09 -4.07 -12.77; Al -6.13 3.51 12.26; Al -6.13 0.60 -13.16"}, "run_times": ["relaxations with the learned potential PET-MAD, which propose the guest's sites, 3 runs (108 to 168 atoms): 111 to 302 s each on 16 vCPUs (AMD EPYC).", "r²SCAN relaxation, 15 runs (108 to 168 atoms): 67 to 549 s each on 8 vCPUs (AMD EPYC, Intel Xeon).", "r²SCAN single point, with a search for lower electronic states, in the DFT code, 2 runs (108 atoms): 339 to 396 s each on 8 vCPUs (AMD EPYC).", "PBEsol stresses of the perfect crystal, for its lattice, in the DFT code (4 atoms): 5 s on 16 vCPUs (AMD EPYC).", "PBEsol single point, with a search for lower electronic states, in the DFT code, 2 runs (108 atoms): 101 to 115 s each on 8 vCPUs (AMD EPYC, Intel Xeon).", "RPBE stresses of the perfect crystal, for its lattice, in the DFT code (4 atoms): 5 s on 16 vCPUs (AMD EPYC).", "RPBE single point, with a search for lower electronic states, in the DFT code, 2 runs (108 atoms): 117 to 131 s each on 8 vCPUs (Intel Xeon).", "r²SCAN single point, with a search for lower electronic states, in the DFT code, 5 runs (168 atoms): 27 to 46 s each on one H200.", "r²SCAN single point, with a search for lower electronic states, in the DFT code (168 atoms): 31 s on one H100.", "PBEsol single point, with a search for lower electronic states, in the DFT code, 2 runs (168 atoms): 284 to 509 s each on 16 vCPUs (Intel Xeon).", "RPBE single point, with a search for lower electronic states, in the DFT code, 2 runs (168 atoms): 295 to 296 s each on 16 vCPUs (Intel Xeon).", "PBEsol single point, with a search for lower electronic states, in the DFT code, 3 runs (168 atoms): 21 to 28 s each on one H200.", "RPBE single point, with a search for lower electronic states, in the DFT code, 3 runs (168 atoms): 22 to 26 s each on one H200."]}